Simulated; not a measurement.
{"step": "Ir(EtCp)* + O* → Ir(cyclo[C(CH2CH2)CHCHCHCH])* + OH*", "abbreviations": {"EtCp": "ethylcyclopentadienyl, C7H9"}, "face": "Ir(100)", "about": "Part of a network of reactions for the thermal atomic layer deposition of Ir on itself. The slab was cut from the crystal at rev-vdW-DF2's lattice (a = 3.859 Å), and is 7.7 Å thick, with its lowest 60% of atoms held. In rev-vdW-DF2 its surface energy is 22% above that of the lowest face that was tried, (111). In rev-vdW-DF2's tests of this slab with Cl, CO and an adatom, a finer k-mesh than the energies' moved an energy of adsorption by up to 0.009 eV (0.5%), a wider cell (where the site was the same) by 0.02 eV (0.9%), and more held layers by 0.06 eV (3.3%), where the percentages are of those energies' mean size. This face is as it was cut. A real clean Ir(100) takes on a denser, nearly hexagonal top layer, which many adsorbates undo, and which wasn't calculated.", "method": "Plane-wave PAW DFT in our DFT code. rev-vdW-DF2 made the structures and vibrations, from starts that learned potentials proposed, and r²SCAN+rVV10, optB88-vdW and RPBE are single points on those structures. optB88-vdW is close kin to rev-vdW-DF2, so their agreement shows little, and RPBE has no dispersion, so it binds large fragments too weakly. A star marks what is adsorbed. Each fragment is alone in its cell on a clean face, where a film that grows is crowded and rough. Energies are electronic, with no zero-point energy unless they say so. The slab is Ir80, with its lowest 48 atoms held, in a cell of 1.19 nm² by 25 Å, with a dipole correction. Its k-mesh is 2×2 shifted for structures and 3×3 shifted for energies, which are extrapolated from a Gaussian smearing of 0.2 eV. Each energy had a search for lower electronic states. rev-vdW-DF2's also tested for a magnet, and the other methods have spin only where it found one. Wavenumbers are with the slab held still, so by the reduced mass the stretch of a bond to one of its atoms is too low, by up to about half where that atom is much the lighter. Reactants and products are each at their lowest found, and apart, from runs that aren't among those timed here. Atoms count as bonded within 1.22 times the sum of their covalent radii plus 0.1 Å, and hollows of different stacking aren't told apart.", "search": "The learned potential PET-MAD began 18 scans and 40 guesses with the bonds half made, and refined the lowest, which it also tried at 24 other places. Another learned potential climbed from 32 copies of the lowest tops. DFT tried 1 of the lowest paths, and a lower one may exist. Moves between sites and conformers are taken to be faster than the step. One calculator jumped between all these structures, which is the likely cause of any warning on its trajectory's energy.", "known_errors": ["Against 15 barriers of small molecules on Ru, Rh, Ir and NiAl, derived from measurements (three are those of functionals that match molecular beams, one of them RPBE), the mean absolute error was 0.41 eV (46% of the mean size) in rev-vdW-DF2, 0.50 (55%) in r²SCAN+rVV10, 0.35 (39%) in optB88-vdW and 0.16 (18%) in RPBE. On average rev-vdW-DF2 put the 7 from the gas 0.56 eV (77%) too low, the 5 splittings on the surface 0.29 eV (31%) too low and the 3 recombinations 0.28 eV (22%) too high. In rev-vdW-DF2, 29 differences between them of over 0.2 eV (0.87 on average) were 58% off, and 86% had the right sign. So rev-vdW-DF2 missed our pass mark (0.2 eV and 25%, with differences under 50% off and 85% right in sign). RPBE met it. Trends between faces are barely tested. No measured case had a halogen, a precursor or a large ligand, or was on Mo or a silicide.", "In all 26 whole reactions that were checked against tabulated enthalpies (of metal halides, carbonyls and RuO₄), all four methods put the way from the gaseous precursor to the film too far uphill, by a mean 1.6 to 1.9 eV a molecule (47% to 57% of the mean size). Their spread doesn't show this error, and how it's shared among the steps is unknown.", "A random 162 steps were searched again on PET-MAD alone, about three times as hard and from another seed. In rev-vdW-DF2 its top was over 0.1 eV lower (about 14% of a typical barrier) in 24, and that much higher in 11. Only 10 of the lower ones were converged saddles that lead to the products, and those were at most 0.5 eV lower.", "As a test of the program alone, VASP made r²SCAN+rVV10 single points on the same structures for 1099 steps of smaller fragments without spin. Its barriers differed from our DFT code's by a mean 0.004 eV (0.6% of their mean size), and by at most 0.03."], "outcome": "The top is a saddle that was converged on DFT's forces, with a negative curvature along its mode. DFT relaxations from its two sides gave the structures before and after it. Those could stop at 0.05 eV/Å, so either may be a shelf and no true minimum.", "top_above_the_reactants_eV": {"rev-vdW-DF2": 1.11, "r²SCAN+rVV10": 1.08, "optB88-vdW": 1.21, "RPBE": 1.47, "range": "0.39 eV, 32% of their mean size (0.13 eV without RPBE)"}, "reaction_energy_eV": {"rev-vdW-DF2": -0.53, "r²SCAN+rVV10": -0.67, "optB88-vdW": -0.4, "RPBE": 0.25, "range": "0.92 eV, 199% of their mean size (0.27 eV without RPBE)", "signs": "differ, but only by RPBE's"}, "rates": {"about": "By transition-state theory, at kT/h over the highest in free energy of the top and the two sides, with no tunnelling, diffusion or count of equivalent paths. Where two fragments meet, a constant is per site, and is to be multiplied by both coverages. The adsorbate's atoms vibrate harmonically on a rigid slab, with imaginary modes and those under 50 cm⁻¹ raised to that, which understates the entropy of what is loosely bound.", "°C": [200, 300, 400], "forward": {"rev-vdW-DF2_zero_point_change_to_the_top_eV": -0.15, "rev-vdW-DF2_prefactor_over_the_top_at_300_°C_per_s": "4.4e+11", "log10_rate_constant_per_s": {"rev-vdW-DF2": [1.5, 3.3, 4.5], "r²SCAN+rVV10": [1.7, 3.5, 4.7], "optB88-vdW": [0.3, 2.3, 3.7], "RPBE": [-2.4, 0.1, 1.8], "range": [4.1, 3.4, 2.9], "range_without_RPBE": [1.4, 1.2, 1.0]}}, "backward": {"rev-vdW-DF2_zero_point_change_to_the_top_eV": -0.09, "rev-vdW-DF2_prefactor_over_the_top_at_300_°C_per_s": "2.5e+13", "log10_rate_constant_per_s": {"rev-vdW-DF2": [-3.1, -0.2, 1.8], "r²SCAN+rVV10": [-4.4, -1.2, 1.0], "optB88-vdW": [-2.8, 0.0, 2.1], "RPBE": [1.3, 3.5, 5.0], "range": [5.7, 4.7, 4.0], "range_without_RPBE": [1.6, 1.2, 1.1]}}}, "in_rev-vdW-DF2": {"apart": {"Ir(EtCp)*": "Ir to 4 Ir", "O*": "O to 2 Ir", "Ir(cyclo[C(CH2CH2)CHCHCHCH])*": "Ir to 4 Ir; C to 1 Ir (×5)", "OH*": "O to 2 Ir"}, "along_the_path": {"before": {"eV_against_the_top_on_the_structures_mesh": -1.14, "parting_C2–H3_Å": 1.11, "forming_H3–O18_Å": 3.48, "bonded": "Ir to 4 Ir; O to 2 Ir"}, "top": {"eV_against_the_top_on_the_structures_mesh": 0.0, "parting_C2–H3_Å": 1.4, "forming_H3–O18_Å": 1.32, "bonded": "Ir to 4 Ir; C to 1 Ir; O to 2 Ir"}, "after": {"eV_against_the_top_on_the_structures_mesh": -0.97, "parting_C2–H3_Å": 2.74, "forming_H3–O18_Å": 0.98, "bonded": "Ir to 4 Ir; C to 1 Ir; O to 2 Ir"}}, "at_the_top": {"bonds_to_the_slab_Å": {"Ir1–Ir(s)": [2.59, 2.6, 2.61, 2.62], "C2–Ir(s)": [2.4], "O18–Ir(s)": [2.01, 2.02]}, "own_bonds_Å": {"C2–H3": 1.4, "C2–C6": 1.56, "Ir1–C9": 2.27, "C6–C9": 1.5, "Ir1–C10": 2.25, "C9–C10": 1.44, "Ir1–C12": 2.21, "C10–C12": 1.44, "Ir1–C14": 2.19, "C12–C14": 1.44, "Ir1–C16": 2.21, "C9–C16": 1.44, "C14–C16": 1.44}, "bader_charge_e": -0.41, "bader_charges_e": {"Ir1": 0.22, "C2": -0.27, "C6": 0.07, "C9": -0.06, "C10": -0.09, "C12": -0.08, "C14": -0.09, "C16": -0.09, "O18": -0.88}, "work_function_eV": {"clean": 5.81, "with_it": 4.46}, "d_band_centre_of_the_bonded_atoms_when_clean_eV": -2.02, "largest_move_of_a_slab_atom_Å": 0.12, "wavenumbers_cm-1": "1574i 62 77 99 104 120 133 182 233 266 319 324 337 357 405 435 540 553 554 571 668 801 807 820 841 860 874 877 941 1005 1021 1038 1049 1072 1184 1186 1201 1235 1251 1298 1337 1343 1375 1389 1422 1444 2893 2912 2989 3001 3134 3138 3150 3160", "structure_Å": "Ir1 0.00 0.00 1.78; C2 1.54 -3.58 2.45; H3 2.60 -3.12 1.66; H4 2.01 -4.50 2.84; H5 0.46 -3.79 2.34; C6 1.73 -2.44 3.48; H7 1.64 -2.91 4.48; H8 2.76 -2.05 3.43; C9 0.79 -1.27 3.50; C10 -0.65 -1.30 3.50; H11 -1.27 -2.18 3.36; C12 -1.14 0.04 3.68; H13 -2.18 0.34 3.71; C14 0.00 0.92 3.77; H15 -0.03 2.00 3.91; C16 1.18 0.11 3.65; H17 2.21 0.46 3.67; O18 3.85 -2.74 1.47; Ir(s) -1.38 -1.35 0.03; Ir(s) -1.36 1.40 0.06; Ir(s) 1.35 -1.30 -0.01; Ir(s) 1.38 1.41 0.05; Ir(s) 1.35 -4.05 0.10; Ir(s) 4.15 -4.15 0.07; Ir(s) 4.09 -1.29 0.09"}}, "doubts": ["Some of these results are doubtful; see the notes after them."], "notes_on_the_results": {"doubts": ["Ir(cyclo[C(CH2CH2)CHCHCHCH])* has a ring that lies on the slab, and holds its Ir by only one carbon, so it's well on the way to splitting."]}, "run_times": ["a search for a fragment's poses with the learned potential PET-MAD (97 atoms): 879 s on 16 vCPUs (AMD EPYC).", "a search for a step's saddles with the learned potential PET-MAD (98 atoms): 2,041 s on 16 vCPUs (Intel Xeon).", "rev-vdW-DF2 search for a saddle and its ends in our DFT code, with the learned potential PET-MAD choosing the steps (98 atoms): 899 s on 16 vCPUs (AMD EPYC).", "rev-vdW-DF2 relaxation of a slab in our DFT code (80 atoms): 58 s on 16 vCPUs (Intel Xeon).", "rev-vdW-DF2 single point on a slab in our DFT code, with a search for lower electronic states, 3 runs (80 to 98 atoms): 29 to 641 s each on 16 vCPUs (AMD EPYC).", "r²SCAN+rVV10 single point on a slab in our DFT code, with a search for lower electronic states, 2 runs (80 to 98 atoms): 193 to 776 s each on 16 vCPUs (AMD EPYC, Intel Xeon).", "optB88-vdW single point on a slab in our DFT code, with a search for lower electronic states, 2 runs (80 to 98 atoms): 49 to 127 s each on 16 vCPUs (AMD EPYC).", "RPBE single point on a slab in our DFT code, with a search for lower electronic states, 2 runs (80 to 98 atoms): 56 to 84 s each on 16 vCPUs (AMD EPYC).", "searches for saddles and their ends with a learned potential, and not DFT (98 atoms): 7 s on one shared H100.", "rev-vdW-DF2 force constants of an adsorbate by finite differences in our DFT code, 3 runs (98 atoms): 936 to 1,332 s each on 16 vCPUs (AMD EPYC, Intel Xeon)."]}